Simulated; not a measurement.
{"formula": "SrTc2O8", "space_group": "R-3", "property": "lattice thermal conductivity", "of": {"temperature_K": 600}, "method": {"name": "the phonons' Boltzmann equation with three-phonon, four-phonon and isotope scattering, and wave-like tunnelling between branches, on forces from r²SCAN", "program": "The DFT code, phono3py 4.13 and FourPhonon 1.3, with our own scripts for the force constants", "known_error": "In our tests near 300 K, some in PBEsol, crystals that were too anharmonic for this method or had imaginary modes came out at 0.3 to 4 times the measured value."}, "notes": ["The crystal is taken as perfectly ordered, and any mixing of its elements on one kind of site, as in a solid solution, would usually lower the conductivity, and greatly if their masses differ widely.", "An element's sites are numbered in the order in which the structure lists them.", "Tc is taken as one isotope, and the defects that radioactive decay leaves in a real crystal, which lower its conductivity, are left out.", "Wavevectors q are in the reciprocal axes of the conventional cell.", "The remaining notes are on the crystal's structure and ground state.", "The gap in r²SCAN is typically 20 to 30% too narrow, by our tests."], "caution": "Some of these results are doubtful; see the notes after them.", "structure": {"cell": {"a": 7.022, "c": 12.597}, "sites": [["Sr", "3a", 0, 0, 0], ["Tc", "6c", 0, 0, 0.337], ["O", "6c", 0, 0, 0.201], ["O", "18f", 0.0605, 0.2534, 0.6164]], "relaxed_in": "r²SCAN", "starting_structure": "a calculated one from the Alexandria database"}, "values": {"conductivity_W_per_m_K": null}, "ground_state": {"method": "r²SCAN", "program": "dft", "energy_above_hull_meV_per_atom": 0, "magnetic_order": "none"}, "notes_on_the_results": {"notes": ["The conductivity isn't settled, since the calculation gives its phonons a mean width of 20.3% of their frequencies, counting none as over 100%, which is too wide for the method, whose limit is 8%. That width may be the method's error, since the crystal has stiff bonds, with phonons up to 986 cm⁻¹, and where such bonds swing, as in a molecular ion, this method can overstate four-phonon scattering. Without four-phonon scattering, whose calculated rates are unsure once they are so high, the mean width would be 5.2%. The fitted force constants give no imaginary phonon.", "The solution itself came to 0.80 W/(m K), as a mean over directions. That and the figures below may be far off, and count as no values. In our tests, crystals that were too anharmonic mostly came out at 0.4 to 0.9 times their measured conductivities, but CuI at 4 times. The force constants were fitted to the forces in 128 randomly displaced supercells, with Born charges found by perturbation theory with r²SCAN.", "By direction, the solution came to 0.81 W/(m K) in the plane of a and b, and 0.77 along c.", "The heat capacity is 2.29 MJ/(m³ K). In displacements as large as classical thermal motion's, the cubic forces are 20% of the harmonic ones. The strongest bonds set that figure, which says little of a loosely held atom. Over all the modes, most of which carry little heat, the phonons' widths are on average 20.3% of their frequencies, and would be 5.2% without four-phonon scattering. Four-phonon collisions make 44% of the scattering of those that carry the heat.", "Half of the heat is carried by phonons below 35 cm⁻¹, and nine tenths below 139, in a spectrum that reaches 986 and whose widest gap runs from 382 to 889. Half is carried by free paths of over 3.2 nm, in modes that hold 0.90% of the heat capacity. Half is carried by phonons that are faster than 2.3 km/s, and half by those that live longer than 1.3 ps. These medians follow whichever modes still carry the heat, so more scattering can raise them.", "By frequency, in steps of 50 cm⁻¹ from zero, the shares of the heat are 73, 14, 4, 1, 0, 0 and 4%, with 4% above 350. By branch, counted from the lowest at each wavevector, the first 6 carry 31, 35, 18, 1, 1 and 1%, and the other 27 together 14%.", "These are the 8 modes with the largest shares of the heat on this mesh of 735 wavevectors, each with its number of equivalent wavevectors, its frequency, speed and lifetime, and their joint share: branch 2 at q = (1/7, 0, 1/5), ×6, 24 cm⁻¹, 3.8 km/s, 3.6 ps, 4.7%; branch 2 at q = (0, 1/7, 1/5), ×6, 25 cm⁻¹, 3.9 km/s, 3.3 ps, 4.7%; branch 2 at q = (1/7, 0, 0), ×6, 20 cm⁻¹, 2.5 km/s, 4.5 ps, 3.3%; branch 3 at q = (1/7, 0, 0), ×6, 30 cm⁻¹, 3.6 km/s, 2.0 ps, 3.1%; branch 3 at q = (1/7, 0, 1/5), ×6, 32 cm⁻¹, 3.5 km/s, 2.3 ps, 2.6%; branch 3 at q = (0, 1/7, 1/5), ×6, 30 cm⁻¹, 3.5 km/s, 2.0 ps, 2.3%; branch 1 at q = (0, 1/7, 1/5), ×6, 22 cm⁻¹, 2.5 km/s, 3.6 ps, 2.0%; branch 3 at q = (0, 0, 1/5), ×2, 23 cm⁻¹, 4.3 km/s, 4.3 ps, 2.0%. The modes nearest Γ also stand for the longer waves that the mesh misses, so their shares, and those of the lowest frequencies, depend on the mesh. The four-phonon rates are sampled at random, so the lifetime and share of a mode that is scattered mostly that way can be far off.", "It would be 64% higher without four-phonon scattering, the same with one isotope of each element, and the same by relaxation times. Tunnelling between modes gives 59% of it, or 0.47 W/(m K), which is left out of the shares of the heat above. Our own correction for the longest sound waves, which phono3py's mesh samples poorly, gives 5% of the conductivity. In grains of 100 nm, whose walls scatter every phonon, it is 0.78 W/(m K), or 98% as much. That includes 0.47 W/(m K) of tunnelling, which was calculated again with the walls' scattering added to the modes' widths. Of the heat in those grains, tunnelling aside, half is carried below 37 cm⁻¹ and nine tenths below 149, and the lowest three branches carry 83%. With tunnelling, the conductivity within such a grain is 0.80 W/(m K) along a, 0.80 along b and 0.74 along c. Tunnelling isn't calculated again for the mean values without four-phonon scattering and with one isotope of each element, but is held at 0.47 W/(m K).", "By the fitted force constants, the lowest optical mode at Γ is 73 cm⁻¹, moving the atoms mostly perpendicular to c, with 59% of its kinetic energy on O (36% on O1 and 23% on O2) and 41% on Tc; and the lowest mode of the waves that double the cell, at q = (0, 0, 3/2), is 27 cm⁻¹, moving the atoms mostly perpendicular to c, with 41% of its kinetic energy on Tc, 32% on O (30% on O2) and 27% on Sr. Under 40 cm⁻¹ the fit can be off by tens of cm⁻¹, and can hide a weak instability. A mode can be low because its atoms are heavy, so these shares needn't show which atom is held most loosely.", "At 600 K its phonons are strongly damped. Heat then also shifts their frequencies, which is left out, and can change the value by a third or more. The widths and the four-phonon share may be too high, and the conductivity too low, since the crystal has stiff bonds, with phonons up to 986 cm⁻¹, and where such bonds swing, as in a molecular ion, this method can overstate four-phonon scattering.", "A separate calculation of its harmonic spectrum, by frozen waves, found no imaginary mode at its own wavevectors.", "The remaining notes are on the crystal's structure and ground state.", "The crystal's relaxation began in space group P-1 with 11 atoms in the primitive cell, and ended within 0.03 Å of the higher symmetry of space group R-3."]}, "run_times": {"this_property": ["Drawing of randomly displaced supercells: 1 s on 4 vCPUs (Intel Xeon).", "r²SCAN single point, 68 runs: from 7 s (33 atoms, 6 k-points) to 17 s (55 atoms, 4 k-points) on 4 vCPUs (AMD EPYC), summing to 11 min.", "r²SCAN single point, 64 runs: from 4 s (55 atoms, 6 k-points) to 10 s (55 atoms, 12 k-points) on 16 vCPUs (AMD EPYC), summing to 6.2 min.", "r²SCAN DFPT permittivity and Born charges with their ground state (11 atoms, 60 k-points, further k-points of its own for the field's response): 9 s on 16 vCPUs (AMD EPYC).", "phono3py and FourPhonon, phonon Boltzmann transport with three-phonon scattering and randomly sampled four-phonon processes, after a fit of force constants to given forces (11 atoms, 735 three-phonon q-points): 3.4 min on 16 vCPUs (AMD EPYC).", "Together these used 3.3 vCPU-hours."]}}